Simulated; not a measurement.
{"formula": "Nb3Te0.5Pb0.5", "space_group": "Pm-3n", "property": "random alloy", "of": {"alloy": "Nb3Te1-xPbx", "x": 0.5}, "method": {"name": "r²SCAN on a special quasirandom cell of 64 atoms, at 0 K and without the entropy of mixing", "program": "The DFT code, and icet 4.0 for the arrangement", "known_error": "We have no test on such alloys, and in our tests on eight alloys of two metals, the mixing energy missed the measured or fitted one by 17 meV per atom on average, and by 48 in Cu–Au."}, "notes": ["The distances are means over each shared site's 12 nearest atoms.", "The formation energy is relative to bcc Nb, fcc Pb and trigonal Te."], "structure": {"cell": {"a": 5.308}, "sites": [["Nb", "6c", 0.25, 0, 0.5], [{"Te": 0.5, "Pb": 0.5}, "2a", 0, 0, 0]], "relaxed_in": "r²SCAN", "starting_structure": "one between the relaxed Nb3Te and Nb3Pb, both begun in the structure of Nb3Te, which is a measured one from the Crystallography Open Database"}, "values": {"mixing_energy_meV_per_atom": -32.1, "interaction_parameter_eV_per_shared_site": -0.514, "formation_energy_eV_per_atom": -0.134, "net_spin_moment_μB_per_atom": 0.0, "density_g_per_cm3": 9.91, "volume_Å3_per_atom": 18.69, "volume_above_vegards_law_percent": -0.1, "mean_nearest_neighbour_distances_Å": {"Nb–Te": 2.95, "Nb–Pb": 2.98}}, "ground_state": {"method": "r²SCAN", "program": "dft", "energy_above_hull_meV_per_atom": 1}, "notes_on_the_results": {"notes": ["By a learned potential, Nb3Pb would distort in this structure and gain 5 meV per atom. Its energy and volume leave that out, while the alloy's cell was free to distort, so the mixing energy may be too low, and the departure from Vegard's law may be the distortion's.", "Among measured and predicted phases the hull is of Nb5Pb (Pmmm), Nb5Te4 (I4/m) and Pb, and lies 33 meV per atom below the end members in this structure, from which the mixing energy is taken.", "The mixing energy takes the end members on the cell's own k-points, and would be −32.9 meV per atom with them on their usual meshes. In our tests on small cells of metals, the k-points left errors of up to 4 meV per atom in the mixing energy.", "The cell's spins were started in the ferromagnetic order that was found for Nb3Pb. No other start was tried, so a lower state may exist, and a real alloy's spins may be disordered. The mixing energy is taken from each end member's own lowest state, which for Nb3Te has no moments.", "The cell ended with next to no moment.", "The structure is the supercell's average, in Nb3Te's symmetry, and the atoms lie up to 0.05 Å from its sites. A learned potential took the relaxation's first steps, and DFT finished it."]}, "run_times": {"this_property": ["The learned potential PET-MAD, first guess at the structure, which DFT may not use, 2 runs (8 atoms): 11 s each on 4 vCPUs (Intel Xeon).", "r²SCAN single point, 5 runs (8 atoms): from 5 s (686 k-points) to 8 s (256 k-points, spin-polarised, light settings) on 4 vCPUs (AMD EPYC), summing to 32 s.", "r²SCAN relaxation (8 atoms, 256 k-points, 4 steps): 5 s on 4 vCPUs (AMD EPYC).", "r²SCAN single point with band energies (8 atoms, 500 k-points, bands at 78 k-points): 9 s on 4 vCPUs (AMD EPYC).", "r²SCAN single point with density of states (8 atoms, 128 k-points, 1,024-point k-mesh for the density of states): 9 s on 4 vCPUs (AMD EPYC).", "r²SCAN+SOC single point with density of states (8 atoms, 128 k-points, 1,024-point k-mesh for the density of states): 8 s on 16 vCPUs (AMD EPYC).", "r²SCAN single point, 10 runs: from 4 s (8 atoms, 256 k-points, light settings) to 3.2 min (8 atoms, 768 k-points, spin-polarised) on 4 vCPUs, summing to 6.3 min.", "r²SCAN single point, 2 runs: 7 s (16 atoms, 128 k-points, spin-polarised, light settings) and 4.5 min (64 atoms, 96 k-points) on 16 vCPUs (Intel Xeon).", "r²SCAN relaxation, 2 runs (8 atoms, 256 k-points, spin-polarised, 4 steps): 19 to 27 s each on 4 vCPUs (Intel Xeon).", "r²SCAN relaxation, 2 runs (64 atoms, 36 k-points, spin-polarised, 4 steps): 8.6 to 11 min each on 16 vCPUs (Intel Xeon).", "r²SCAN single point with band energies, 2 runs (8 atoms, 9×9×9 k-mesh, bands at 68 k-points, spin-polarised): 8 to 13 s each on 16 vCPUs (Intel Xeon).", "The learned potential PET-OMat, relaxations of the shaken end members, with the choice of their supercell (64 atoms): 43 s on 4 vCPUs (AMD EPYC).", "icet and the learned potential PET-OMat, search for a special quasirandom structure, and its relaxation to start DFT from (64 atoms): 24 s on 4 vCPUs (AMD EPYC).", "Together these used 7.3 vCPU-hours.", "Of these, the runs added for a random alloy's supercell (methods run: a learned potential, r²SCAN) used 7.3 vCPU-hours.", "A calculation may also rest on runs that weren't added for it.", "Its runs, timed or not, include those on its pure end members."]}}